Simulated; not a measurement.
{"formula": "Fe3Al", "space_group": "Pm-3m", "property": "surface energy and work function", "of": {"face": "(1 1 0)", "terminations": ["2 Fe, with FeAl at 1.29 Å beneath it as cut", "FeAl, with 2 Fe at 1.29 Å beneath it as cut"]}, "method": {"name": "r²SCAN on a slab", "program": "dft", "known_error": "In our r²SCAN tests on four faces of Fe and Ni, work functions were 0.25 to 1.0 eV too low, and Fe's mean surface energy matched measurement; other magnets' are untested."}, "notes": ["The slab was started in the crystal's magnetic order, and no other was tried at the face.", "The surface stress is rough: in our test on one face of a metal, it went from 0.8 to 1.9 N/m with the mesh and the thickness.", "The moments are sizes, for each element's outermost atoms, however deep those lie. Each is within a sphere whose radius is about 0.4 of its atom's shortest bond, so a change in that bond at the face changes the value by that alone.", "The cut breaks 32.0 Fe–Al (2.58 Å) and 32.0 Fe–Fe (2.58 Å) bonds per nm², for the two new faces together.", "The slab's two sides differ, so its energy and stress are their means, and any pair of numbers is in the order of the terminations.", "The slab is bare and stoichiometric. A learned potential (PET-OMat) chose its cut and starting positions, from which r²SCAN relaxed it, with its middle held. A reconstruction may have been missed, and no other thickness was tried.", "The remaining notes are on the crystal's structure and ground state.", "r²SCAN puts the magnetic metals Cr, Fe and Co too low in energy beside many of their compounds, so one that has been made can seem unstable, most of all where that element is among its competing phases.", "r²SCAN can give a metal moments that are too large, or that the real one lacks, and can choose the wrong order."], "caution": "The crystal's structure or ground state is in some doubt; see the notes after the results.", "structure": {"cell": {"a": 3.643}, "sites": [["Fe", "3c", 0, 0.5, 0.5], ["Al", "1a", 0, 0, 0]], "relaxed_in": "r²SCAN", "starting_structure": "a calculated one from the Open Quantum Materials Database", "slab": {"atoms": 16, "thickness_A": 10.3, "surface_cell": {"a": 3.64, "b": 5.15, "gamma": 90.0}}}, "values": {"mean_surface_energy_J_per_m2": 2.47, "work_function_eV": [3.89, 4.03], "mean_tensile_surface_stress_averaged_over_directions_N_per_m": 1.4, "outer_atoms_move_out_from_slab_middle_A": [{"Fe": -0.09}, {"Al": 0.02, "Fe": -0.1}], "moment_within_spheres_of_topmost_atoms_μB": [{"Fe": 2.97}, {"Fe": 2.87}], "their_moment_within_spheres_in_the_crystal_μB": [{"Fe": 2.58}, {"Fe": 2.58}]}, "ground_state": {"method": "r²SCAN", "program": "dft", "energy_above_hull_meV_per_atom": 12, "magnetic_order": "ferromagnetic"}, "notes_on_the_results": {"notes": ["Another cut of this face gives 2.44 J/m².", "The remaining notes are on the crystal's structure and ground state.", "The crystal lies 12 meV per atom above another structure of this formula, one from our own calculations in space group R-3m."]}, "run_times": {"this_property": ["The learned potential PET-OMat, first guess at the structure, which DFT may not use (4 atoms): 12 s on 4 vCPUs (AMD EPYC).", "The learned potential PET-OMat, screening and relaxations of candidate slabs, 3 runs (at most 96 atoms): from 28 s (1 face) to 2.1 min (8 faces) on 16 vCPUs (AMD EPYC), summing to 3.0 min.", "r²SCAN relaxation in a fixed cell, 4 runs (spin-polarised, cell with vacuum): from 14 s (20 atoms, 49 k-points, 4 steps) to 44 s (32 atoms, 35 k-points, 5 steps) on 16 vCPUs (AMD EPYC), summing to 1.8 min.", "r²SCAN single point, 5 runs (spin-polarised): from 17 s (20 atoms, 121 k-points, cell with vacuum) to 73 s (32 atoms, 88 k-points, cell with vacuum) on 16 vCPUs (AMD EPYC), summing to 3.1 min.", "r²SCAN single point, 3 runs (4 atoms, spin-polarised): from 24 s (4,050 k-points) to 64 s (4,290 k-points) on 4 vCPUs (AMD EPYC), summing to 2.4 min.", "Together these used 2.3 vCPU-hours.", "These runs were for 4 cuts of its faces together."]}}